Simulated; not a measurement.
{"formula": "CoTa2O6", "space_group": "P4_2/mnm", "property": "magnetic ground state among collinear orders", "method": {"name": "r²SCAN+U (U = 2.3 eV on Co)", "program": "dft", "known_error": "On oxides and halides with a U in our tests, it told rightly whether a magnet has a net moment or is an antiferromagnet in 158 of 184, missed measured ordered moments by 0.3 μB on average, and gave an order to 10 of 11 that really have none."}, "notes": ["The moments are spins alone, and a site's is that within a sphere whose radius is about 0.4 of its atom's shortest bond.", "The values with spin–orbit coupling rest on a further run, with no atom moved and the spins started along c. All the others leave it out.", "In our tests on oxides, the gap in r²SCAN with a U missed measured ones by 0.5 eV on average, and was about as often too wide as too narrow."], "caution": "Some of these results are doubtful; see the notes after them.", "values": {"magnetic_order": "antiferromagnetic", "kind_of_order_is_decided_in_this_method": true, "net_moment_μB_per_formula_unit": 0.0, "site_moments_μB": {"Co": [2.62, -2.62]}, "with_spin_orbit": {"sizes_of_spin_moments_μB": {"Co": 2.62}}, "without_it_on_the_same_k_points": {"sizes_of_spin_moments_μB": {"Co": 2.62}}, "list_of_orders": [{"order": "the ground state's order (spins opposed in half of the Co–Co pairs at 4.75 Å and half at 5.68 Å)", "energy_meV_per_magnetic_atom": -2.5}, {"order": "parallel spins", "energy_meV_per_magnetic_atom": 0}, {"order": "spins opposed in all of the Co–Co pairs at 4.75 Å and half at 5.68 Å", "energy_meV_per_magnetic_atom": 0.3}, {"order": "spins opposed in none of the Co–Co pairs at 4.75 Å and half at 5.68 Å", "energy_meV_per_magnetic_atom": 0.3}]}, "structure": {"cell": {"a": 4.749, "c": 9.162}, "sites": [["Co", "2a", 0, 0, 0], ["Ta", "4e", 0, 0, 0.331], ["O", "4f", 0.3113, 0.3113, 0], ["O", "8j", 0.2954, 0.2954, 0.3231]], "relaxed_in": "r²SCAN+U (U = 2.3 eV on Co)", "starting_structure": "a measured one from the Crystallography Open Database"}, "measured": ["The measured magnetic order is antiferromagnetic, with k = (±1/4, 1/4, 1/4), by neutron diffraction, at low temperature (Kinast et al., Journal of Alloys and Compounds, 2010).", "A real order can be non-collinear, or repeat over a longer distance than any of the few arrangements that are calculated."], "ground_state": {"method": "r²SCAN+U", "program": "dft", "energy_above_hull_meV_per_atom": 0}, "notes_on_the_results": {"notes": ["By their coarse meshes of k-points, the list's energies can be several meV off.", "Spins are opposed in half of the Co–Co pairs at 4.75 Å and in half at 5.68 Å. The spins form (100) layers 2.4 Å apart, two up and two down.", "This is the lowest state found from six collinear starts. The list's distances and energies, per Co, are from rougher runs with fewer k-points, on the structure relaxed from parallel spins. With the full k-points, and relaxed only where that promised a gain, this state lies 2.5 meV per Co below parallel spins. The list leaves out further states, from +0.7 up.", "The electrons with a U may settle in several states, and this is the lowest that a search found in this cell."]}}